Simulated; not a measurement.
{"formula": "Pt9In2Ga", "space_group": "P4/mmm", "property": "Bader charges", "method": {"name": "r²SCAN, with Bader's analysis of the density", "program": "our DFT code", "known_error": "In our tests on over 100 crystals, our DFT code's and VASP's mean charges of an element differed by 0.01 e in the median, and by about 0.3 e at most, in perchlorates, where our DFT code's match a calculation with all the electrons."}, "notes": ["Sites are numbered by element in the order of the structure's list, and are given only where an element's atoms differ by 0.05 e or more.", "A Bader charge is not an oxidation state: in a salt it's usually smaller, and in an alloy it also counts how the atoms share the space.", "Our own script averages the atoms' charges, and gives any maximum of the density on a bond between two like atoms of a non-metal or metalloid to those atoms.", "Electrons between the atoms, as in an electride, count as an atom's unless the density has a maximum there.", "The values leave out spin–orbit coupling."], "values": {"mean_charges_e": {"Pt": -0.37, "In": 1.15, "Ga": 1.0}, "charges_of_unlike_sites_e": {"Pt1": -0.28, "Pt2": -0.38, "Pt3": -0.41, "Pt4": -0.36}, "mean_basin_volumes_Å3": {"Pt": 17.0, "In": 12.7, "Ga": 10.3}}, "structure": {"cell": {"a": 3.981, "c": 11.931}, "sites": [["Pt", "1a", 0, 0, 0], ["Pt", "2e", 0, 0.5, 0.5], ["Pt", "2g", 0, 0, 0.3289], ["Pt", "4i", 0, 0.5, 0.1583], ["In", "2h", 0.5, 0.5, 0.3304], ["Ga", "1c", 0.5, 0.5, 0]], "relaxed_in": "r²SCAN", "starting_structure": "a calculated one from the Alexandria database"}, "ground_state": {"method": "r²SCAN", "program": "our DFT code", "energy_above_hull_meV_per_atom": 10, "magnetic_order": "none"}, "run_times": {"this_property": ["Our DFT code, r²SCAN single point with Bader charges (12 atoms, 486 k-points): 36 s on 4 vCPUs (AMD EPYC)."]}}